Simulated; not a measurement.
{"formula": "InGeS3", "space_group": "C2/m", "property": "lattice thermal conductivity", "of": {"temperature_K": 300}, "method": {"name": "the phonons' Boltzmann equation with three-phonon, four-phonon and isotope scattering, and wave-like tunnelling between branches, on forces from r²SCAN+rVV10", "program": "The DFT code, phono3py 4.13 and FourPhonon 1.3, with our own scripts for the force constants", "known_error": "In our test of r²SCAN+rVV10 near 300 K on 14 crystals of layers or chains, and none of molecules, it was typically a factor of 1.4 from the measured value, and mostly too high."}, "notes": ["The crystal is taken as perfectly ordered, and any mixing of its elements on one kind of site, as in a solid solution, would usually lower the conductivity, and greatly if their masses differ widely.", "The conductivity is a mean over directions, for the perfect lattice as it is at 0 K, whether or not that survives to this temperature.", "The force constants were fitted to the forces in 142 randomly displaced supercells, with Born charges found by perturbation theory with r²SCAN.", "Across weak bonds the value is the least sure: in three layered crystals, other random supercells moved it by 11 to 24%, and the ratio of the best direction to the worst by up to 37%.", "The strongest bonds set the cubic forces' share, which says little of a loosely held atom.", "The carriers' medians are weighted by the heat that each mode carries, and that of the free path needn't be the product of the other two. These medians follow whichever modes still carry the heat, so more scattering can raise them.", "The carriers' speed along a direction is only its part that way, and the figures that name no direction are of the mean.", "Branches are counted from the lowest at each wavevector.", "The phonons' mesh has 850 wavevectors, and a listed mode's share of the heat is that of all its equivalent wavevectors together. The modes nearest Γ also stand for the longer waves that the mesh misses, so their shares, and those of the lowest frequencies, depend on the mesh.", "Tunnelling between branches is in the conductivity, and is left out of the shares of the heat and of the medians.", "An element's sites are numbered in the order in which the structure lists them.", "Wavevectors q are in the reciprocal axes of the conventional cell."], "caution": "The crystal's structure or ground state is in some doubt; see the notes after the results.", "values": {"conductivity_W_per_m_K": 2.6, "conductivity_by_axis_W_per_m_K": {"a": 1.1, "b": 5.8, "c": 0.88}, "isotopically_pure_conductivity_W_per_m_K": 2.6, "conductivity_in_100_nm_grains_W_per_m_K": 2.0, "conductivity_by_axis_within_one_100_nm_grain_W_per_m_K": {"a": 0.78, "b": 4.6, "c": 0.55}, "frequency_below_which_heat_is_carried_in_100_nm_grains_cm-1": {"50%": 78, "90%": 189}, "percent_of_heat_by_the_lowest_three_branches_in_100_nm_grains": 39, "lattice_thermal_diffusivity_mm2_per_s": 1.6, "isochoric_heat_capacity_MJ_per_m3_K": 1.66, "heat_carriers": {"median_free_path_nm": 12, "median_speed_km_per_s": 2.1, "median_lifetime_ps": 5.0, "percent_of_heat_capacity_that_carries_half_the_heat": 2.2}, "heat_carriers_along_the_best_direction": {"median_speed_km_per_s": 2.1, "median_lifetime_ps": 4.0, "percent_of_heat_capacity_that_carries_half_the_heat": 2.4}, "heat_carriers_along_the_worst_direction": {"median_speed_km_per_s": 1.5, "median_lifetime_ps": 30, "percent_of_heat_capacity_that_carries_half_the_heat": 0.09}, "frequency_below_which_heat_is_carried_cm-1": {"50%": 52, "90%": 159}, "percent_of_heat_by_frequency_cm-1": {"0 to 50": 49, "50 to 100": 23, "100 to 150": 16, "150 to 200": 4, "200 to 250": 2, "250 to 300": 1, "over 300": 4}, "percent_of_heat_by_branch": {"1": 15, "2": 15, "3": 21, "4": 6, "5": 5, "6": 3, "7 to 30": 34}, "modes_that_carry_the_most_heat": [{"branch": 3, "at": "q = (0, 1/17, 0)", "equivalent_wavevectors": 2, "frequency_cm-1": 28, "speed_km_per_s": 5.0, "lifetime_ps": 69, "percent_of_heat": 5.4}, {"branch": 1, "at": "q = (0, 0, 1/5)", "equivalent_wavevectors": 2, "frequency_cm-1": 14, "speed_km_per_s": 2.7, "lifetime_ps": 94, "percent_of_heat": 2.9}, {"branch": 3, "at": "q = (1/5, 1/17, −1/5)", "equivalent_wavevectors": 4, "frequency_cm-1": 34, "speed_km_per_s": 3.8, "lifetime_ps": 33, "percent_of_heat": 2.7}, {"branch": 1, "at": "q = (0, 1/17, 0)", "equivalent_wavevectors": 2, "frequency_cm-1": 10, "speed_km_per_s": 2.1, "lifetime_ps": 160, "percent_of_heat": 2.2}, {"branch": 3, "at": "q = (0, 1/17, 1/5)", "equivalent_wavevectors": 4, "frequency_cm-1": 33, "speed_km_per_s": 4.1, "lifetime_ps": 20, "percent_of_heat": 2.1}, {"branch": 3, "at": "q = (1/5, 1/17, 0)", "equivalent_wavevectors": 4, "frequency_cm-1": 32, "speed_km_per_s": 4.1, "lifetime_ps": 18, "percent_of_heat": 1.7}, {"branch": 2, "at": "q = (0, 1/17, 1/5)", "equivalent_wavevectors": 4, "frequency_cm-1": 19, "speed_km_per_s": 2.1, "lifetime_ps": 57, "percent_of_heat": 1.7}, {"branch": 3, "at": "q = (0, 0, 1/5)", "equivalent_wavevectors": 2, "frequency_cm-1": 18, "speed_km_per_s": 2.6, "lifetime_ps": 51, "percent_of_heat": 1.4}], "heat_capacity_weighted_anharmonic_linewidth_percent_of_frequency": 2.6, "cubic_forces_at_classical_thermal_displacements_percent_of_harmonic": 17, "four_phonon_percent_of_heat_carrying_phonons_scattering": 12, "tunnelling_percent_of_conductivity": 5}, "structure": {"cell": {"a": 12.357, "b": 3.628, "c": 10.1, "beta": 90.83}, "sites": [["In", "4i", 0.0955, 0, 0.4294], ["Ge", "4i", 0.3999, 0, 0.201], ["S", "4i", 0.1456, 0, 0.9227], ["S", "4i", 0.3097, 0, 0.3903], ["S", "4i", 0.4227, 0, 0.7581]], "relaxed_in": "r²SCAN+rVV10", "starting_structure": "a calculated one from the Alexandria database"}, "ground_state": {"method": "r²SCAN+rVV10", "program": "dft", "energy_above_hull_meV_per_atom": 87, "magnetic_order": "none"}, "notes_on_the_results": {"notes": ["The conductivity would be 15% higher without four-phonon scattering, and 8% lower in the relaxation-time approximation.", "Our own correction for the longest sound waves, which phono3py's mesh samples poorly, gives 11% of the conductivity.", "The grains' walls are taken to scatter every phonon. The conductivity in grains includes 0.13 W/(m K) of tunnelling, which was calculated again with the walls' scattering added to the modes' widths. The values by axis within one grain include tunnelling.", "Tunnelling isn't calculated again for the mean values without four-phonon scattering and with one isotope of each element, but is held at 0.13 W/(m K).", "By the fitted force constants, the lowest optical mode at Γ is 37 cm⁻¹, moving the atoms mostly along b, with 80% of its kinetic energy on In and 14% on S; and the lowest mode of the waves that double the cell, at q = (1, 0, 1/2), is 23 cm⁻¹, moving the atoms mostly along c, with 79% of its kinetic energy on In and 19% on S (16% on S3). Under 40 cm⁻¹ the fit can be off by tens of cm⁻¹, and can hide a weak instability. A mode can be low because its atoms are heavy, so these shares needn't show which atom is held most loosely.", "A separate calculation of its harmonic spectrum, by frozen waves, found no imaginary mode at its own wavevectors.", "The remaining notes are on the crystal's structure and ground state.", "The crystal lies 87 meV per atom above another structure of this formula, one from our own calculations in space group R-3.", "At its size, the gap in r²SCAN+rVV10 is typically 20 to 40% too narrow, by our tests, and can be under half the real one."]}, "run_times": {"this_property": ["Drawing of randomly displaced supercells: 2 s on 4 vCPUs (AMD EPYC).", "r²SCAN+rVV10 single point, 140 runs: from 5 s (30 atoms, 12 k-points) to 25 s (50 atoms, 24 k-points) on 16 vCPUs, summing to 25 min.", "r²SCAN+rVV10 single point, 6 runs (30 atoms, 2×2×2 k-mesh): 13 to 18 s each on 4 vCPUs (AMD EPYC), summing to 94 s.", "r²SCAN DFPT permittivity and Born charges with their ground state (10 atoms, 108 k-points, further k-points of its own for the field's response): 34 s on 16 vCPUs (AMD EPYC).", "phono3py and FourPhonon, phonon Boltzmann transport with three-phonon scattering and randomly sampled four-phonon processes, after a fit of force constants to given forces (10 atoms, 850 three-phonon q-points): 5.2 min on 16 vCPUs (AMD EPYC).", "Together these used 8.2 vCPU-hours."]}}